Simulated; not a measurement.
{"formula": "RhAsO4", "space_group": "Cmmm", "property": "optical response and colour of a metal", "method": {"name": "r²SCAN", "program": "dft", "known_error": "In our tests on 21 metals, its reflectance near 633 nm missed the measured one by 4 percentage points in the median, but by 19 to 28 in copper, TiN and AuAl₂, and in an earlier test by 38 in VN."}, "notes": ["The spectrum is that of independent particles, without local fields or spin–orbit coupling. The free electrons' damping isn't calculated, but taken as 0.1 eV. The transitions between bands are smeared by 0.1 eV, and their lifetimes, which would smooth peaks and dips, are left out.", "A reflectance is a flat surface's at normal incidence, and the colour is that of its mirror reflection in daylight. They and ε are means over polarisations. The film is free-standing and has that mean ε, and the sunlight is AM1.5G. The sphere is far smaller than the wavelength, and a value for a range is a mean over photon energy.", "Correlation, which makes the electrons of a narrow d band heavier, is left out, so the real plasma energies are probably lower."], "caution": "Some of these results are doubtful; see the notes after them.", "values": {"unscreened_plasma_energy_of_free_electrons_eV": null, "polarisation_of_plasmon_and_onset": "none, as they are those of the mean ε", "lowest_plasmon_eV": null, "interband_onset_eV": null, "reflectance_percent": {"450 nm": 24, "550 nm": 26, "633 nm": 23, "650 nm": 23}, "permittivity_at_633_nm": {"ε1": 8.1, "ε2": 0.7}, "interband_ε2": {"0.5 eV": 0.19, "0.75 eV": 0.12, "1 eV": 0.13, "1.25 eV": 0.19, "1.5 eV": 0.45, "2 eV": 0.72, "3 eV": 3.3, "5 eV": 7.3}, "colour_CIELAB": {"L*": 57, "a*": -4, "b*": 1, "C*": 4}, "sunlight_absorbed_by_an_opaque_piece_percent": 79, "daylight_through_a_10_nm_film_percent": 70, "width_of_hyperbolic_range_eV": 0.08, "absorption_of_a_small_sphere_in_water_um2_per_um3": {"400 to 700 nm": 5.1, "700 to 1350 nm": 0.6}, "mean_interband_ε2_from_800_to_2500_nm": 0.19}, "structure": {"cell": {"a": 6.212, "b": 6.402, "c": 2.991}, "sites": [["Rh", "2a", 0, 0, 0], ["As", "2c", 0.5, 0, 0.5], ["O", "4h", 0.2116, 0, 0.5], ["O", "4i", 0, 0.3163, 0]], "relaxed_in": "r²SCAN", "starting_structure": "a calculated one from the Materials Project"}, "ground_state": {"method": "r²SCAN", "program": "dft", "energy_above_hull_meV_per_atom": 36, "magnetic_order": "none"}, "notes_on_the_results": {"notes": ["In this method it is a semimetal, whose few free carriers depend on how the Fermi level is smeared. Their plasma energy comes out about 1.2 eV (1.0 along a, 1.3 along b and 1.2 along c), which is too rough to count as a value, and the plasmon gets none either.", "Up to 8 eV, the mean ε₂ of the transitions between bands has local peaks of 3.6 at 2.7 eV and 7.5 at 5.7 eV. It is already over 1 at 0.3 eV, the lowest energy that is looked at, so no onset is given. But it falls under 1 higher up. Counting only energies below 5 eV, it stays there longest from 0.32 eV, and that stretch ends at 2.09 eV.", "At 633 nm, depending on the polarisation, it reflects 27% along a, 19% along b and 23% along c, a contrast of 7 points by the unrounded values.", "Between 0.5 and 5 eV, a small sphere of it in water absorbs with its most prominent peak at 0.51 eV, where its cross-section for each volume is 14 μm² per μm³ and ε is −3.5 + 1.6i for the polarisation that absorbs most. By 5 eV that cross-section has risen further, to 26. The sphere's plasmon needs ε₁ near −3.5 and a small ε₂.", "From 0.49 eV to 0.57 eV the crystal is hyperbolic: ε₁ is negative for one polarisation and positive for another, and in both larger in size than ε₂. The loss matters least at 0.52 eV, where ε is 1.7 + 0.77i along a, −3.1 + 1.5i along b and −0.30 + 1.1i along c. Its lower end is set by the positive ε₁, and just beyond it ε is 0.67 + 0.97i along a. Its upper end is set by the negative ε₁, and just beyond it ε is −1.2 + 1.2i along b.", "The remaining notes are on the crystal's structure and ground state.", "The crystal lies 36 meV per atom above another structure of this formula, one from our own calculations in space group Fdd2.", "The ground state's bands, in r²SCAN, touch or overlap only slightly, and that functional can close a real gap."]}, "run_times": {"this_property": ["r²SCAN single point with independent-particle optics (6 atoms, 1,000 k-points, 55 bands, k·p interpolation between the k-points): 32 s on 4 vCPUs (AMD EPYC)."]}}